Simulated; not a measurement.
{"series": "decomposition of an adsorbed fragment, as the site's atoms change (reaction: BH₂* → BH* + H*; crystal: Ge; face: (001)-2×1; cover of the other sites: none; site: the two atoms of one dimer; other atom's group: H)", "what_changes": "the site's atoms", "about": "These values are gathered from the members' own records, and the series may have further members that aren't given here. A pair of members is compared in the methods that have both. The methods disagree on it if two put it in opposite orders, each by more than any stated margin, and it's otherwise too close to tell if one is within that margin. Signs are counted likewise. A percentage is null where the mean size is within the margin. Agreement between methods doesn't show that they're right.", "quantities": [{"quantity": "the barrier from the lowest earlier minimum on the surface to the saddle, in eV", "methods_and_checks": ["Plane-wave PAW DFT on slabs in the DFT code, with no zero-point terms. A learned potential proposed the structures, r²SCAN+rVV10 converged them, and any other method is a single point on those. This sort of step missed our check against measurements. Against a barrier that we estimated from the measured lifetime of SiH₃ on Si(001) and an assumed prefactor, with zero-point terms added and the lowest of our mechanisms, r²SCAN+rVV10 was 0.34 eV too low (36% of its size). On the same structures the error was 0.34 eV (37%) in HSE06-D3(BJ), 0.53 eV (56%) in rev-vdW-DF2, 0.40 eV (43%) in RPBE. RPBE has no dispersion term, so can put a state that dispersion binds, as it does a large adsorbed molecule, far too high. The methods' agreement is therefore also counted without it."], "members": [{"member": "at the two atoms of one dimer (Ge–BH₂ and Ge–H)", "note": "Its own record lists a doubt.", "r²SCAN+rVV10": 2.0, "HSE06-D3(BJ)": 2.14, "rev-vdW-DF2": 1.84, "RPBE": 1.92}, {"member": "at the two atoms of one dimer (Ge–BH₂ and Sn–H)", "note": "Its own record lists a doubt. ", "r²SCAN+rVV10": 1.79, "HSE06-D3(BJ)": 1.92, "rev-vdW-DF2": 1.66, "RPBE": 1.76}], "agreement": {"margin": 0.03, "all methods but RPBE": {"on_each_member's_sign": {"agree": 2, "disagree": 0}, "on_each_pair's_order": {"agree": 1, "disagree": 0}}, "all methods": {"on_each_member's_sign": {"agree": 2, "disagree": 0}, "on_each_pair's_order": {"agree": 1, "disagree": 0}}, "HSE06-D3(BJ) against r²SCAN+rVV10": {"on_each_member's_sign": {"agree": 2, "disagree": 0}, "on_each_pair's_order": {"agree": 1, "disagree": 0}, "mean_difference": 0.135, "mean_absolute_difference_as_percent_of_the_mean_size": 7.1, "mean_absolute_difference_in_changes_between_members_as_percent_of_their_mean_size": 4.8}, "rev-vdW-DF2 against r²SCAN+rVV10": {"on_each_member's_sign": {"agree": 2, "disagree": 0}, "on_each_pair's_order": {"agree": 1, "disagree": 0}, "mean_difference": -0.145, "mean_absolute_difference_as_percent_of_the_mean_size": 7.7, "mean_absolute_difference_in_changes_between_members_as_percent_of_their_mean_size": 14.3}, "RPBE against r²SCAN+rVV10": {"on_each_member's_sign": {"agree": 2, "disagree": 0}, "on_each_pair's_order": {"agree": 1, "disagree": 0}, "mean_difference": -0.055, "mean_absolute_difference_as_percent_of_the_mean_size": 2.9, "mean_absolute_difference_in_changes_between_members_as_percent_of_their_mean_size": 23.8}}}, {"quantity": "the largest rise on the whole way from the reactants to the products, any desorption included, in eV", "methods_and_checks": ["Plane-wave PAW DFT on slabs in the DFT code, with no zero-point terms. A learned potential proposed the structures, r²SCAN+rVV10 converged them, and any other method is a single point on those. This sort of step missed our check against measurements. Against a barrier that we estimated from the measured lifetime of SiH₃ on Si(001) and an assumed prefactor, with zero-point terms added and the lowest of our mechanisms, r²SCAN+rVV10 was 0.34 eV too low (36% of its size). On the same structures the error was 0.34 eV (37%) in HSE06-D3(BJ), 0.53 eV (56%) in rev-vdW-DF2, 0.40 eV (43%) in RPBE. RPBE has no dispersion term, so can put a state that dispersion binds, as it does a large adsorbed molecule, far too high. The methods' agreement is therefore also counted without it."], "members": [{"member": "at the two atoms of one dimer (Ge–BH₂ and Ge–H)", "note": "Its own record lists a doubt.", "r²SCAN+rVV10": 2.0, "HSE06-D3(BJ)": 2.14, "rev-vdW-DF2": 1.84, "RPBE": 1.92}, {"member": "at the two atoms of one dimer (Ge–BH₂ and Sn–H)", "note": "Its own record lists a doubt. ", "r²SCAN+rVV10": 1.79, "HSE06-D3(BJ)": 1.92, "rev-vdW-DF2": 1.66, "RPBE": 1.76}], "agreement": {"margin": 0.03, "all methods but RPBE": {"on_each_member's_sign": {"agree": 2, "disagree": 0}, "on_each_pair's_order": {"agree": 1, "disagree": 0}}, "all methods": {"on_each_member's_sign": {"agree": 2, "disagree": 0}, "on_each_pair's_order": {"agree": 1, "disagree": 0}}, "HSE06-D3(BJ) against r²SCAN+rVV10": {"on_each_member's_sign": {"agree": 2, "disagree": 0}, "on_each_pair's_order": {"agree": 1, "disagree": 0}, "mean_difference": 0.135, "mean_absolute_difference_as_percent_of_the_mean_size": 7.1, "mean_absolute_difference_in_changes_between_members_as_percent_of_their_mean_size": 4.8}, "rev-vdW-DF2 against r²SCAN+rVV10": {"on_each_member's_sign": {"agree": 2, "disagree": 0}, "on_each_pair's_order": {"agree": 1, "disagree": 0}, "mean_difference": -0.145, "mean_absolute_difference_as_percent_of_the_mean_size": 7.7, "mean_absolute_difference_in_changes_between_members_as_percent_of_their_mean_size": 14.3}, "RPBE against r²SCAN+rVV10": {"on_each_member's_sign": {"agree": 2, "disagree": 0}, "on_each_pair's_order": {"agree": 1, "disagree": 0}, "mean_difference": -0.055, "mean_absolute_difference_as_percent_of_the_mean_size": 2.9, "mean_absolute_difference_in_changes_between_members_as_percent_of_their_mean_size": 23.8}}}, {"quantity": "the reaction energy, in eV", "methods_and_checks": ["Plane-wave PAW DFT on slabs in the DFT code, with no zero-point terms. A learned potential proposed the structures, r²SCAN+rVV10 converged them, and any other method is a single point on those. This sort of step missed our check against measurements. Against a barrier that we estimated from the measured lifetime of SiH₃ on Si(001) and an assumed prefactor, with zero-point terms added and the lowest of our mechanisms, r²SCAN+rVV10 was 0.34 eV too low (36% of its size). On the same structures the error was 0.34 eV (37%) in HSE06-D3(BJ), 0.53 eV (56%) in rev-vdW-DF2, 0.40 eV (43%) in RPBE. RPBE has no dispersion term, so can put a state that dispersion binds, as it does a large adsorbed molecule, far too high. The methods' agreement is therefore also counted without it."], "members": [{"member": "at the two atoms of one dimer (Ge–BH₂ and Ge–H)", "note": "Its own record lists a doubt.", "r²SCAN+rVV10": 0.01, "HSE06-D3(BJ)": 0.15, "rev-vdW-DF2": 0.23, "RPBE": 0.21}, {"member": "at the two atoms of one dimer (Ge–BH₂ and Sn–H)", "note": "Its own record lists a doubt.", "r²SCAN+rVV10": -0.02, "HSE06-D3(BJ)": 0.11, "rev-vdW-DF2": 0.2, "RPBE": 0.25}], "agreement": {"margin": 0.03, "all methods but RPBE": {"on_each_member's_sign": {"agree": 0, "disagree": 0, "too_close_to_tell": 2}, "on_each_pair's_order": {"agree": 0, "disagree": 0, "too_close_to_tell": 1}}, "all methods": {"on_each_member's_sign": {"agree": 0, "disagree": 0, "too_close_to_tell": 2}, "on_each_pair's_order": {"agree": 0, "disagree": 1}}, "HSE06-D3(BJ) against r²SCAN+rVV10": {"on_each_member's_sign": {"agree": 0, "disagree": 0, "too_close_to_tell": 2}, "on_each_pair's_order": {"agree": 0, "disagree": 0, "too_close_to_tell": 1}, "mean_difference": 0.135, "mean_absolute_difference_as_percent_of_the_mean_size": null, "mean_absolute_difference_in_changes_between_members_as_percent_of_their_mean_size": null}, "rev-vdW-DF2 against r²SCAN+rVV10": {"on_each_member's_sign": {"agree": 0, "disagree": 0, "too_close_to_tell": 2}, "on_each_pair's_order": {"agree": 0, "disagree": 0, "too_close_to_tell": 1}, "mean_difference": 0.22, "mean_absolute_difference_as_percent_of_the_mean_size": null, "mean_absolute_difference_in_changes_between_members_as_percent_of_their_mean_size": null}, "RPBE against r²SCAN+rVV10": {"on_each_member's_sign": {"agree": 0, "disagree": 0, "too_close_to_tell": 2}, "on_each_pair's_order": {"agree": 0, "disagree": 0, "too_close_to_tell": 1}, "mean_difference": 0.235, "mean_absolute_difference_as_percent_of_the_mean_size": null, "mean_absolute_difference_in_changes_between_members_as_percent_of_their_mean_size": null}}}]}